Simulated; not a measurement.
{"formula": "Tl2Ni3S4", "space_group": "Fmmm", "property": "electric field gradients and quadrupole couplings", "method": {"name": "r²SCAN", "program": "our DFT code", "known_error": "In our tests on 74 crystals, 83 quadrupole couplings of various elements lay typically 10% from the measured ones, and within 25% four times in five, though small ones can be far off."}, "notes": ["The gradients are for atoms at rest. Vzz is the tensor's principal value of largest size. A coupling is the size of eQVzz/h, for the isotope's tabulated quadrupole moment Q (Stone, IAEA, INDC(NDS)-0833, 2021). A site's number counts its element's sites in the structure's order.", "Spin–orbit coupling is left out, which can move the gradients at and beside Tl. In our tests it moved some heavy elements' by next to nothing, and Bi's in Bi₂Se₃ by over half.", "We haven't compared a gradient at Tl with measurement, so the known error doesn't cover it."], "caution": "Some of these results are doubtful; see the notes after them.", "structure": {"cell": {"a": 5.798, "b": 9.986, "c": 12.916}, "sites": [["Tl", "8i", 0, 0, 0.3477], ["Ni", "4a", 0, 0, 0], ["Ni", "8e", 0.25, 0.25, 0], ["S", "16m", 0, 0.1666, 0.1112]], "relaxed_in": "r²SCAN", "starting_structure": "a calculated one, made by putting other elements into a structure from the Materials Project or the Crystallography Open Database and relaxing it with the learned potential PET-OMat"}, "values": {"sites": {"Tl": {"Vzz_1e21_V_per_m2": 1.87, "asymmetry": 0.35}, "Ni1": {"Vzz_1e21_V_per_m2": -8.28, "asymmetry": 0.71, "isotope": "61Ni", "quadrupole_coupling_size_MHz": 32.4, "highest_NQR_line_MHz": 17.5}, "Ni2": {"Vzz_1e21_V_per_m2": -9.04, "asymmetry": 0.61, "isotope": "61Ni", "quadrupole_coupling_size_MHz": 35.4, "highest_NQR_line_MHz": 18.8}, "S": {"Vzz_1e21_V_per_m2": -2.55, "asymmetry": 0.04, "Vzz_axis": "at 41° to its shortest bond (to Ni)", "isotope": "33S", "quadrupole_coupling_size_MHz": 4.28, "highest_NQR_line_MHz": 2.14}}}, "ground_state": {"method": "r²SCAN", "program": "our DFT code", "energy_above_hull_meV_per_atom": 0, "magnetic_order": "none"}, "notes_on_the_results": {"notes": ["Among the atoms of S, Vzz lies along 2 different directions.", "By Löwdin's projections, S's p orbital along the axis of Vzz holds 1.56 electrons, and the two across it 1.52 each on average. These counts move charge from anions to cations, so they compare only between sites with like neighbours, and to about 0.03 electron. In our tests an imbalance of under 0.2 electron followed the gradient poorly.", "The gradient at Ni1 and Ni2 is less sure than the known error says. In our repeats of gradients over 0.3 × 10²¹ V/m² that passed our other checks, our DFT code's and VASP's sizes differed by over a quarter at 17 of 48 sites of Ni and 12 of 44 of Ir, against 4% of all others.", "The remaining notes are on the crystal's structure and ground state.", "Without spin–orbit coupling, a narrow gap in r²SCAN of a compound of Sb, Te, Hg or Tl can be too wide as well as too narrow."]}, "run_times": {"this_property": ["Our DFT code, r²SCAN single point with electric field gradients (9 atoms, 245 k-points): 20 s on 4 vCPUs (Intel Xeon).", "Our DFT code, r²SCAN single point (9 atoms, 245 k-points): 22 s on 4 vCPUs (Intel Xeon).", "Together these used 2.8 vCPU-minutes."]}}